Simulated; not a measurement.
{"formula": "NaTl2MnCl5", "space_group": "Cmc2_1", "property": "electric field gradients and quadrupole couplings", "method": {"name": "r²SCAN+U+rVV10 (U = 1.7 eV on Mn)", "program": "dft", "known_error": "In our tests on 74 crystals, none a known magnet or with a U, 83 quadrupole couplings lay typically 10% from the measured ones, but small ones can be far off, and in four salts with nearly degenerate d orbitals Fe's Mössbauer splittings were mostly 1.6 to 3 times too large."}, "notes": ["The gradients are for atoms at rest. Vzz is the tensor's principal value of largest size. A coupling is the size of eQVzz/h, for the isotope's tabulated quadrupole moment Q (Stone, IAEA, INDC(NDS)-0833, 2021). A site's number counts its element's sites in the structure's order.", "Spin–orbit coupling is left out, which can move the gradients at and beside Tl. In our tests it moved some heavy elements' by next to nothing, and Bi's in Bi₂Se₃ by over half.", "We haven't compared a gradient at Tl1 and Tl2 with measurement, so the known error doesn't cover it.", "The gradients are those of the magnetic state, whose order, uneven filling of the orbitals or slight distortion can give a site a gradient or an asymmetry that the structure's symmetry forbids. Where it makes a site's atoms differ, the largest is given. An NQR line leaves out the hyperfine field of that order, which would split it.", "The remaining notes are on the crystal's structure and ground state.", "In our tests on five chlorides and bromides, the gap in r²SCAN with a U was up to 1.5 eV too narrow.", "With spin–orbit coupling a gap in r²SCAN+U+rVV10 is usually too narrow, so it needn't be nearer the real one than the gap without.", "r²SCAN+U+rVV10 can choose the wrong magnetic order, or give one to a crystal that really has none."], "caution": "Some of these results are doubtful; see the notes after them.", "structure": {"cell": {"a": 3.913, "b": 17.185, "c": 14.131}, "sites": [["Na", "4a", 0, 0.0224, 0], ["Tl", "4a", 0, 0.3528, 0.1608], ["Tl", "4a", 0, 0.406, 0.7828], ["Mn", "4a", 0, 0.2888, 0.4385], ["Cl", "4a", 0, 0.0113, 0.6783], ["Cl", "4a", 0, 0.143, 0.4657], ["Cl", "4a", 0, 0.1843, 0.0551], ["Cl", "4a", 0, 0.2266, 0.8183], ["Cl", "4a", 0, 0.4319, 0.3914]], "relaxed_in": "r²SCAN+U+rVV10 (U = 1.7 eV on Mn)", "starting_structure": "a calculated one from the Alexandria database"}, "values": {"sites": {"Na": {"Vzz_1e21_V_per_m2": -1.14, "asymmetry": 0.45, "isotope": "23Na", "quadrupole_coupling_size_MHz": 2.86, "highest_NQR_line_MHz": 1.48}, "Tl1": {"Vzz_1e21_V_per_m2": -5.79, "asymmetry": 0.72}, "Tl2": {"Vzz_1e21_V_per_m2": -12.5, "asymmetry": 0.37}, "Mn": {"Vzz_1e21_V_per_m2": 1.86, "asymmetry": 0.63, "isotope": "55Mn", "quadrupole_coupling_size_MHz": 14.9, "highest_NQR_line_MHz": 4.18}, "Cl1": {"Vzz_1e21_V_per_m2": -3.0, "asymmetry": 0.63, "Vzz_axis": "at 16° to its shortest bond (to Na)", "isotope": "35Cl", "quadrupole_coupling_size_MHz": 5.92, "highest_NQR_line_MHz": 3.15}, "Cl2": {"Vzz_1e21_V_per_m2": 5.61, "asymmetry": 0.65, "Vzz_axis": "along b (towards a neighbouring Mn)", "isotope": "35Cl", "quadrupole_coupling_size_MHz": 11.1, "highest_NQR_line_MHz": 5.92}, "Cl3": {"Vzz_1e21_V_per_m2": 4.57, "asymmetry": 0.95, "Vzz_axis": "along a", "isotope": "35Cl", "quadrupole_coupling_size_MHz": 9.03, "highest_NQR_line_MHz": 5.15}, "Cl4": {"Vzz_1e21_V_per_m2": -6.0, "asymmetry": 0.62, "Vzz_axis": "along b", "isotope": "35Cl", "quadrupole_coupling_size_MHz": 11.9, "highest_NQR_line_MHz": 6.3}, "Cl5": {"Vzz_1e21_V_per_m2": 6.69, "asymmetry": 0.46, "Vzz_axis": "towards a neighbouring Mn", "isotope": "35Cl", "quadrupole_coupling_size_MHz": 13.2, "highest_NQR_line_MHz": 6.84}}}, "ground_state": {"method": "r²SCAN+U+rVV10", "program": "dft", "energy_above_hull_meV_per_atom": 56, "magnetic_order": "antiferromagnetic", "kind_of_order_is_decided_in_this_method": false}, "notes_on_the_results": {"notes": ["By Löwdin's projections, Cl2's p orbital along the axis of Vzz holds 1.84 electrons, and the two across it 1.87 each on average; Cl4's p orbital along the axis of Vzz holds 1.88 electrons, and the two across it 1.84 each on average; Cl5's p orbital along the axis of Vzz holds 1.82 electrons, and the two across it 1.92 each on average. These counts move charge from anions to cations, so they compare only between sites with like neighbours, and to about 0.03 electron. In our tests an imbalance of under 0.2 electron followed the gradient poorly.", "Where the asymmetry is near 1, Vzz's sign and axis say little.", "The remaining notes are on the crystal's structure and ground state.", "The magnetic order is undecided, since the lowest states are too close to rank with confidence."]}, "run_times": {"this_property": ["r²SCAN+U+rVV10 single point with electric field gradients (18 atoms, 96 k-points, spin-polarised): 1.9 min on 16 vCPUs (Intel Xeon).", "r²SCAN+U+rVV10 single point (18 atoms, 96 k-points, spin-polarised): 3.1 min on 16 vCPUs (Intel Xeon).", "Together these used 79 vCPU-minutes."]}}